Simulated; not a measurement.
{"formula": "Mg2TiRh4In", "space_group": "P4/mmm", "property": "Bader charges", "method": {"name": "r²SCAN, with Bader's analysis of the density", "program": "our DFT code", "known_error": "In our tests on over 100 crystals, our DFT code's and VASP's mean charges of an element differed by 0.01 e in the median, and by about 0.3 e at most, in perchlorates, where our DFT code's match a calculation with all the electrons."}, "notes": ["A Bader charge is not an oxidation state: in a salt it's usually smaller, and in an alloy it also counts how the atoms share the space.", "Our own script averages the atoms' charges, and gives any maximum of the density on a bond between two like atoms of a non-metal or metalloid to those atoms.", "Electrons between the atoms, as in an electride, count as an atom's unless the density has a maximum there."], "values": {"mean_charges_e": {"Mg": 1.6, "Ti": 1.53, "Rh": -1.29, "In": 0.44}, "mean_basin_volumes_Å3": {"Mg": 5.0, "Ti": 9.5, "Rh": 21.2, "In": 15.8}}, "structure": {"cell": {"a": 4.371, "c": 6.288}, "sites": [["Mg", "1a", 0, 0, 0], ["Mg", "1d", 0.5, 0.5, 0.5], ["Ti", "1b", 0, 0, 0.5], ["Rh", "4i", 0, 0.5, 0.2608], ["In", "1c", 0.5, 0.5, 0]], "relaxed_in": "r²SCAN", "starting_structure": "a calculated one from the Open Quantum Materials Database"}, "ground_state": {"method": "r²SCAN", "program": "our DFT code", "energy_above_hull_meV_per_atom": 0, "magnetic_order": "none"}, "run_times": {"this_property": ["Our DFT code, r²SCAN single point with Bader charges (8 atoms, 720 k-points): 25 s on 4 vCPUs (AMD EPYC)."]}}